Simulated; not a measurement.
{"formula": "RhPt7B3", "space_group": "Cm", "property": "orbital make-up of the electronic states", "method": {"name": "r²SCAN, with Löwdin's projections of the states", "program": "our DFT code", "known_error": "In our tests on 61 crystals, our DFT code and VASP agreed within 0.05 eV on a centre and 1 point on a share nine times in ten, but another choice of orbitals often changes a share by 10 to 60% of itself, and typically moves a centre by 0.1 eV, or by 0.3 for an early metal's d and 0.7 for a metal's p."}, "notes": ["Our DFT code projects the states on free atoms' orbitals, made orthogonal by Löwdin's method, and our own script averages over energy, so counts and shares are approximate.", "A shell's centre is the mean energy of the middle 80% of its filled states, over all its element's atoms, and its marks are the means around their 10% and 90% points. Its count includes its share of the bonds, so a formally empty shell has one too.", "Energies are from the Fermi level, and states are counted down to −12 eV, or −17 for B 2p. A shell may have gaps between its marks, so its centre is a mean and needn't be a level. Weight in a distant band can pull a mark far out, and the centre too.", "Densities of states are of both spins, and are converged to about 5%, except beside narrow peaks and in dips. Those at the Fermi level are averaged over about 0.1 eV, so beside a steep edge they take in its tail.", "The rest of the states lies in shells that aren't named, such as most elements' outer s, or in no orbital, as between the atoms. Most metals' empty p shells aren't projected on, so their neighbours' counts and shares take in part of that weight.", "These states are calculated without spin–orbit coupling, which would split Pt 5d."], "caution": "The crystal's structure or ground state is in some doubt; see the notes after the results.", "values": {"filled_shells": {"Rh 4d": {"electrons_per_atom": 8.2, "centre_eV": -2.94, "lower_mark_eV": -6.3, "upper_mark_eV": -0.7}, "Pt 5d": {"electrons_per_atom": 8.9, "centre_eV": -3.56, "lower_mark_eV": -6.4, "upper_mark_eV": -1.0}, "B 2p": {"electrons_per_atom": 2.5, "centre_eV": -5.42, "lower_mark_eV": -7.5, "upper_mark_eV": -1.8}}, "states_at_the_fermi_level_per_eV_per_atom": 0.45, "mean_states_per_eV_per_atom_in_ranges_from_the_fermi_level": {"−1.5 to 0 eV": 0.89, "−0.3 to 0 eV": 0.47, "0 to 0.3 eV": 0.39, "0 to 1.5 eV": 0.31}, "shares_at_the_fermi_level_percent": {"Pt 5d": 65, "Rh 4d": 15, "B 2p": 7, "the rest": 13}, "states_at_the_fermi_level_per_eV_per_atom_of_its_element": {"Rh 4d": 0.74, "Pt 5d": 0.46, "B 2p": 0.12}}, "structure": {"cell": {"a": 11.851, "b": 6.423, "c": 4.376, "beta": 118.3}, "sites": [["Rh", "2a", 0, 0, 0], ["Pt", "2a", 0.2507, 0, 0.5027], ["Pt", "2a", 0.4952, 0, 1.0025], ["Pt", "2a", 0.7501, 0, 0.503], ["Pt", "4b", 0.3029, 0.2459, 1.0705], ["Pt", "4b", 0.5511, 0.248, 0.5782], ["B", "2a", 0.917, 0, 0.4092], ["B", "4b", 0.1345, 0.2477, 0.153]], "relaxed_in": "r²SCAN", "starting_structure": "a calculated one from the Alexandria database"}, "ground_state": {"method": "r²SCAN", "program": "our DFT code", "energy_above_hull_meV_per_atom": 27, "magnetic_order": "none"}, "notes_on_the_results": {"notes": ["Within 1.5 eV of the Fermi level the density of states, per eV and atom and averaged over about 0.1 eV, is highest (1.24) at −0.75 eV. Within 1.5 eV of the Fermi level it is lowest (0.23) at the upper end of that range.", "The remaining notes are on the crystal's structure and ground state.", "The crystal's relaxation moved far from the starting structure."]}, "run_times": {"this_property": ["Our DFT code, r²SCAN single point with density of states (11 atoms, 441 k-points, 2,304-point k-mesh for the density of states): 73 s on 16 vCPUs (AMD EPYC)."]}}